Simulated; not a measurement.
{"formula": "C13H10N2O8", "space_group": "P-1", "property": "orbital make-up of the electronic states", "method": {"name": "r²SCAN+rVV10, with Löwdin's projections of the states", "program": "our DFT code", "known_error": "In our tests on 61 crystals, our DFT code and VASP agreed within 0.05 eV on a centre and 1 point on a share nine times in ten, but another choice of orbitals often changes a share by 10 to 60% of itself, and typically moves a centre by 0.1 eV, or by 0.3 for an early metal's d and 0.7 for a metal's p."}, "notes": ["Our DFT code projects the states on free atoms' orbitals, made orthogonal by Löwdin's method, and our own script averages over energy, so counts and shares are approximate.", "A shell's centre is the mean energy of the middle 80% of its filled states, over all its element's atoms, and its marks are the means around their 10% and 90% points. Its count includes its share of the bonds, so a formally empty shell has one too.", "Energies are from the valence-band top, and states are counted down to −12 eV. A shell may have gaps between its marks, so its centre is a mean and needn't be a level. Weight in a distant band can pull a mark far out, and the centre too.", "The shares of the highest filled and the lowest empty state are means over any states that are degenerate with them. Those within 0.3 eV can differ, since a flatter band nearby can outweigh that state.", "The rest of the states lies in shells that aren't named, such as most elements' outer s, or in no orbital, as between the atoms.", "The remaining notes are on the crystal's structure and ground state.", "In a crystal of molecules, the gap in r²SCAN+rVV10 was typically 35 to 45% narrower than by G₀W₀ in our tests."], "caution": "Some of these results are doubtful; see the notes after them.", "values": {"filled_shells": {"C 2p": {"electrons_per_atom": 2.5, "centre_eV": -4.95, "lower_mark_eV": -9.7, "upper_mark_eV": -0.6}, "H 1s": {"electrons_per_atom": 0.6, "centre_eV": -6.83, "lower_mark_eV": -10.4, "upper_mark_eV": -3.7}, "O 2p": {"electrons_per_atom": 4.7, "centre_eV": -3.31, "lower_mark_eV": -7.9, "upper_mark_eV": -0.6}, "N 2p": {"electrons_per_atom": 3.6, "centre_eV": -5.97, "lower_mark_eV": -10.7, "upper_mark_eV": -2.0}}, "shares_within_0.3_eV_of_the_valence_band_top_percent": {"C 2p": 62, "O 2p": 34, "N 2p": 2, "the rest": 1}, "shares_within_0.3_eV_of_the_conduction_band_bottom_percent": {"C 2p": 72, "O 2p": 24, "the rest": 3}, "shares_of_the_highest_filled_state_percent": {"C 2p": 69, "O 2p": 26, "N 2p": 4, "the rest": 1}, "shares_of_the_lowest_empty_state_percent": {"C 2p": 70, "O 2p": 25, "H 1s": 1, "the rest": 4}}, "structure": {"cell": {"a": 7.505, "b": 9.61, "c": 9.743, "alpha": 88.08, "beta": 67.23, "gamma": 70.16}, "sites": [["C", "2i", 0.0392, 0.3301, 0.0667], ["C", "2i", 0.2266, 0.7065, 0.3329], ["C", "2i", 0.2666, 0.5669, 0.7471], ["C", "2i", 0.2548, 0.0367, 0.6914], ["C", "2i", 0.2493, 0.8847, 0.4995], ["C", "2i", 0.2548, 0.0218, 0.5372], ["C", "2i", 0.2523, 0.2832, 0.4506], ["C", "2i", 0.2603, 0.1258, 0.4304], ["C", "2i", 0.2593, 0.8451, 0.3606], ["C", "2i", 0.2979, 0.6006, 0.8684], ["C", "2i", 0.279, 0.0818, 0.2887], ["C", "2i", 0.2838, 0.9427, 0.2507], ["C", "2i", 0.333, 0.8968, 0.0907], ["H", "2i", 0.0202, 0.3957, 0.2753], ["H", "2i", 0.0807, 0.6994, 0.0873], ["H", "2i", 0.2042, 0.2855, 0.0026], ["H", "2i", 0.239, 0.9575, 0.9297], ["H", "2i", 0.2354, 0.8082, 0.5835], ["H", "2i", 0.2276, 0.5154, 0.3991], ["H", "2i", 0.2802, 0.2333, 0.6575], ["H", "2i", 0.2992, 0.158, 0.2047], ["H", "2i", 0.3724, 0.5165, 0.6358], ["H", "2i", 0.4369, 0.5894, 0.8832], ["O", "2i", 0.1699, 0.69, 0.2344], ["O", "2i", 0.2031, 0.9867, 0.0395], ["O", "2i", 0.2066, 0.3713, 0.3606], ["O", "2i", 0.2625, 0.1566, 0.742], ["O", "2i", 0.2528, 0.9307, 0.7662], ["O", "2i", 0.2543, 0.6077, 0.4257], ["O", "2i", 0.2928, 0.3235, 0.5536], ["O", "2i", 0.4858, 0.7905, 0.0176], ["N", "2i", 0.0562, 0.6105, 0.7907], ["N", "2i", 0.1057, 0.6644, 0.9817]], "relaxed_in": "r²SCAN+rVV10", "starting_structure": "a measured one from the Crystallography Open Database"}, "ground_state": {"method": "r²SCAN+rVV10", "program": "our DFT code", "energy_above_hull_meV_per_atom": 174, "magnetic_order": "none"}, "notes_on_the_results": {"notes": ["What a shell has below the lowest energy that is counted, as in the 2s bands of N, O and F, is left out, so its count can be short. That limit may run through a band here, so the marks and centres of H 1s and N 2p may depend on it.", "The remaining notes are on the crystal's structure and ground state.", "Its volume ends 6% smaller than in the measured structure from which it began. The calculation leaves out thermal and zero-point expansion."]}, "run_times": {"this_property": ["Our DFT code, r²SCAN+rVV10 single point with density of states (66 atoms, 36 k-points, 441-point k-mesh for the density of states): 3.6 min on 16 vCPUs (AMD EPYC)."]}}